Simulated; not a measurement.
{"formula": "C16H12F5NO2", "space_group": "P2_1", "property": "relaxed structure and formation energy", "method": {"name": "r²SCAN+rVV10", "program": "dft", "known_error": "On molecular and organic crystals with hydrogen in our tests, none with a Hubbard U, it put 14 formation energies 0.1 eV per atom below their measured enthalpies, and made volumes 5% too small, on average. Its competing phases and elements may have used any of our builds. Put on one zero, their energies agreed within 0.13 meV per atom in nine of ten, but about one magnetic run in fifty ended in another state."}, "notes": ["The hull is built from a list of measured and predicted phases of these elements, in the same method. Most of those were relaxed by a learned potential and then loosely by DFT, which in a few left the potential's cell as it was.", "The formation energy leaves out zero-point energy, which matters with so much hydrogen, and in our tests those of compounds rich in N–H bonds lay 0.06 to 0.19 eV per atom below their measured enthalpies.", "The cohesive energy is relative to free atoms, and not to free molecules.", "An organic compound can lie far above the hull and still keep, since its bonds change only over high barriers.", "The groups are judged by their atoms' distances, and leave out bonds to metals.", "A label such as C1 counts that element's sites, in the structure's order.", "The formation energy is relative to graphite, H₂ molecules, O₂ molecules, N₂ molecules and F₂ molecules.", "Our list of phases has no other structure of this formula, so none was compared.", "In a crystal of molecules, the gap in r²SCAN+rVV10 was typically 35 to 45% narrower than by G₀W₀ in our tests."], "structure": {"cell": {"a": 4.701, "b": 10.259, "c": 14.524, "beta": 96.96}, "sites": [["C", "2a", -0.0106, 0, 0.2805], ["C", "2a", 0.0332, 0.1264, 0.4282], ["C", "2a", 0.0899, 0.1403, 0.9722], ["C", "2a", 0.0976, 0.116, 0.3369], ["C", "2a", 0.1194, 0.2133, 0.1367], ["C", "2a", 0.1304, 0.6671, 0.3944], ["C", "2a", 0.1385, 0.2297, 0.4841], ["C", "2a", 0.1579, 0.1466, 0.8821], ["C", "2a", 0.2152, 0.2221, 0.042], ["C", "2a", 0.2655, 0.2132, 0.3027], ["C", "2a", 0.318, 0.3221, 0.4503], ["C", "2a", 0.3549, 0.2385, 0.8598], ["C", "2a", 0.3813, 0.3156, 0.3597], ["C", "2a", 0.4085, 0.3146, 0.0173], ["C", "2a", 0.434, 0.9172, 0.6774], ["C", "2a", 0.4779, 0.3236, 0.9275], ["H", "2a", 0.0552, 0.4203, 0.6739], ["H", "2a", 0.0597, 0.5659, 0.3862], ["H", "2a", 0.0976, 0.5514, 0.5457], ["H", "2a", 0.1658, 0.7066, 0.3273], ["H", "2a", 0.1448, 0.9679, 0.2353], ["H", "2a", 0.2082, 0.523, 0.7643], ["H", "2a", 0.2335, 0.8753, 0.6952], ["H", "2a", 0.3294, 0.6718, 0.4417], ["H", "2a", 0.4074, 0.3994, 0.496], ["H", "2a", 0.3811, 0.9937, 0.6261], ["H", "2a", 0.4583, 0.4616, 0.2594], ["H", "2a", 0.4663, 0.7206, 0.8041], ["O", "2a", 0.0839, 0.2473, 0.5729], ["O", "2a", 0.1385, 0.7071, 0.8569], ["N", "2a", 0.326, 0.2117, 0.2091], ["F", "2a", 0.0396, 0.0635, 0.8181], ["F", "2a", 0.0967, 0.5494, 1.0093], ["F", "2a", 0.3387, 0.9142, 0.0946], ["F", "2a", 0.4255, 0.2451, 0.774], ["F", "2a", 0.5244, 0.4014, 0.0788]], "relaxed_in": "r²SCAN+rVV10", "before_relaxation": {"source": "a measured one from the Crystallography Open Database", "space_group": "P2_1", "cell": {"a": 4.764, "b": 10.695, "c": 14.616, "beta": 96.58}, "sites": [["C", "2a", 0.0073, 0, 0.284], ["C", "2a", 0.0424, 0.1231, 0.4305], ["C", "2a", 0.0983, 0.1355, 0.9793], ["C", "2a", 0.1071, 0.1128, 0.34], ["C", "2a", 0.1186, 0.2129, 0.1409], ["C", "2a", 0.123, 0.6617, 0.3922], ["C", "2a", 0.137, 0.2233, 0.4845], ["C", "2a", 0.1627, 0.1393, 0.8908], ["C", "2a", 0.2121, 0.2194, 0.0461], ["C", "2a", 0.2672, 0.2074, 0.3057], ["C", "2a", 0.31, 0.313, 0.4509], ["C", "2a", 0.3461, 0.2303, 0.8657], ["C", "2a", 0.3751, 0.307, 0.3603], ["C", "2a", 0.3924, 0.3103, 0.0184], ["C", "2a", 0.4456, 0.9074, 0.6766], ["C", "2a", 0.4575, 0.3152, 0.9296], ["H", "2a", 0.0263, 0.4308, 0.6746], ["H", "2a", 0.0551, 0.5752, 0.3917], ["H", "2a", 0.0682, 0.5601, 0.545], ["H", "2a", 0.1505, 0.687, 0.3294], ["H", "2a", 0.1518, 0.9754, 0.2449], ["H", "2a", 0.1686, 0.5202, 0.7547], ["H", "2a", 0.2665, 0.8711, 0.6906], ["H", "2a", 0.3029, 0.6678, 0.4318], ["H", "2a", 0.3846, 0.3789, 0.4899], ["H", "2a", 0.4075, 0.9734, 0.6303], ["H", "2a", 0.4538, 0.4431, 0.2672], ["H", "2a", 0.4985, 0.6971, 0.8006], ["O", "2a", 0.08, 0.2418, 0.5733], ["O", "2a", 0.1337, 0.7145, 0.851], ["N", "2a", 0.3253, 0.2045, 0.2114], ["F", "2a", 0.0523, 0.0559, 0.8278], ["F", "2a", 0.0788, 0.5464, 0.9988], ["F", "2a", 0.3676, 0.9047, 0.0956], ["F", "2a", 0.4146, 0.2344, 0.7793], ["F", "2a", 0.4992, 0.3972, 0.0782]]}}, "values": {"formation_energy_eV_per_atom": -0.406, "energy_above_hull_meV_per_atom": 332, "cohesive_energy_eV_per_atom": 5.03, "band_gap_eV": 3.1, "gap_is_direct": true, "least_direct_gap_eV": 3.1, "density_g_per_cm3": 1.65, "volume_Å3_per_atom": 9.66, "magnetic_order": "none", "covalent_groups_of_non_metals_per_formula_unit": {"C16H12F5NO2": 1}, "dimensions_of_bonding": 0, "is_polar": true, "nearest_neighbours_Å": {"H–N": 1.02, "C–H": 1.08, "C–O": 1.23, "C–F": 1.33, "C–C": 1.38}, "neighbours": {"C1 and C15": "3 H at 1.09 to 1.10 Å and 1 C at 1.50 Å", "C2 and C11": "1 H at 1.08 to 1.09 Å and 2 C at 1.39 to 1.40 Å (C–C–C 121°)", "C3, C8, C12, C14 and C16": "1 F at 1.33 Å and 2 C at 1.38 to 1.39 Å", "C4, C9 and C13": "3 C at 1.39 to 1.50 Å", "C5": "1 O at 1.23 Å, 1 N at 1.34 Å and 1 C at 1.50 Å", "C6": "3 H at 1.09 Å and 1 O at 1.43 Å", "C7": "1 O at 1.36 Å and 2 C at 1.39 and 1.40 Å", "C10": "2 C at 1.40 and 1.41 Å and 1 N at 1.42 Å", "H1, H2, H3, H4, H5, H6, H7, H8, H9, H10 and H11": "1 C at 1.08 to 1.10 Å", "H12": "1 N at 1.02 Å, facing 1 O at 1.81 Å (N–H···O 163°)", "O1": "2 C at 1.36 and 1.43 Å (118° apart)", "O2": "1 C at 1.23 Å", "N": "1 H at 1.02 Å and 2 C at 1.34 and 1.42 Å (C–N–C 123°)", "F1, F2, F3, F4 and F5": "1 C at 1.33 Å"}, "lowest_mixture_of_other_formulas": [{"formula": "C", "share_of_atoms": 0.444}, {"formula": "(H3O)F", "space_group": "Pnma", "share_of_atoms": 0.278, "formation_energy_eV_per_atom": -1.363, "structure_is_from": "the Materials Project"}, {"formula": "NH4(HF)3F", "space_group": "R3c", "share_of_atoms": 0.167, "formation_energy_eV_per_atom": -1.365, "structure_is_from": "the Materials Project"}, {"formula": "NH4HF2", "space_group": "Pmna", "share_of_atoms": 0.111, "formation_energy_eV_per_atom": -1.183, "structure_is_from": "the Materials Project"}], "energy_above_that_mixture_meV_per_atom": 332}, "measured": ["Measured at 150 K: a = 4.764 Å, b = 10.695 Å, c = 14.616 Å and β = 96.58° (Cockroft et al., Organic & biomolecular chemistry, 2007; COD 7151081). The relaxed volume is 6.0% smaller. In the measured cell, the relaxed fractional coordinates put every atom but H within 0.17 Å of its measured place, and every H within 0.26 Å. A measured place of H is often rough, above all where it was found with X-rays, which hardly see H and put it too near the atom that it is bonded to."], "notes_on_the_results": {"notes": ["DFT reaches this structure both by itself and after a learned potential has taken the relaxation's first steps. No distortion of lower symmetry was looked for, except any that an order of spins or orbitals brings, so the crystal may be unstable against one.", "Its volume ends 6% smaller than in the measured structure from which it began. The calculation leaves out thermal and zero-point expansion.", "The strongest bonds, judged by their lengths, form separate C₁₆H₁₂O₂NF₅ groups, and the shortest contact between those is H–O at 1.81 Å. Between atoms other than H it is F–F at 2.62 Å.", "No moments survive from a start with parallel spins.", "The band gap is direct, at the zone-boundary point k = (0, 0, 0.5). The valence bands are as high at Γ, to within 0.01 eV. Here k is in the reciprocal axes of the conventional cell."]}, "run_times": {"relaxation_and_ground_state": ["The learned potential PET-MAD, first guess at the structure, which DFT may not use (72 atoms): 53 s on 4 vCPUs (AMD EPYC).", "r²SCAN+rVV10 single point, 2 runs (72 atoms, 16 k-points, spin-polarised): 18 to 43 s each on 16 vCPUs.", "r²SCAN+rVV10 relaxation, 3 runs (72 atoms): from 36 s (16 k-points, 14 steps) to 57 s (72 k-points, 2 steps) on 16 vCPUs, summing to 2.5 min.", "r²SCAN+rVV10 single point with band energies, 2 runs (72 atoms, 16 k-points): 22 s (bands at 10 k-points) and 62 s (bands at 55 k-points) on 16 vCPUs (Intel Xeon).", "Together these used 81 vCPU-minutes."]}}